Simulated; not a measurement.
{"formula": "Li8N2Se", "space_group": "I4_1md", "property": "electronic permittivity and Born charges", "method": {"name": "HSE06 perturbation theory, with the ions held, on the structure from r²SCAN", "program": "dft", "known_error": "In our tests of HSE06 on 19 crystals without moments, the electronic permittivity was typically 2% from the measured one, and at worst 35% too low."}, "notes": ["Those differ slightly, which adds to the error of any difference between the runs, and can by itself fail a check.", "The indices and the reflectance, at normal incidence, hold well below the gap and above the vibrations, and the polarisability is by Clausius and Mossotti's relation. A single permittivity is a mean over directions, and the single index and the reflectance follow from the mean electronic permittivity. The principal indices are listed lowest first, and the birefringence is their spread.", "Tensors have x along a and y in the plane of a and b, and a Born tensor is that of the atom at its site's listed position, with a row for each direction of the field. An element's sites are numbered in the structure's order.", "The structure's stability wasn't tested in HSE06.", "The remaining notes are on the crystal's structure and ground state.", "The gap in r²SCAN is typically 20 to 30% too narrow, by our tests."], "caution": "Some of these results are doubtful; see the notes after them.", "values": {"electronic_permittivity": 4.87, "refractive_index": 2.21, "principal_refractive_indices": [2.205, 2.205, 2.213], "birefringence": 0.008, "reflectance_below_the_gap": 0.142, "electronic_polarisability_Å3_per_formula_unit": 16.4, "electronic_permittivity_tensor": [[4.86, 0, 0], [0, 4.86, 0], [0, 0, 4.9]], "born_charges_e": [{"site": "Li1", "mean": 1.0, "tensor": [[0.88, 0, 0], [0, 1.0, 0], [0, 0, 1.11]]}, {"site": "Li2", "mean": 1.07, "tensor": [[1.13, 0, 0], [0, 0.75, 0], [0, 0, 1.33]]}, {"site": "Li3", "mean": 0.84, "tensor": [[0.79, 0, 0], [0, 0.89, -0.1], [0, -0.07, 0.84]]}, {"site": "Li4", "mean": 0.96, "tensor": [[0.99, -0.09, -0.08], [-0.02, 0.98, -0.03], [-0.05, -0.07, 0.89]]}, {"site": "N", "mean": -2.6, "tensor": [[-2.69, 0, 0], [0, -2.46, -0.02], [0, -0.03, -2.66]]}, {"site": "Se", "mean": -2.37, "tensor": [[-2.27, 0, 0], [0, -2.45, 0], [0, 0, -2.38]]}]}, "structure": {"cell": {"a": 7.02, "c": 9.897}, "sites": [["Li", "4a", 0, 0, 0], ["Li", "4a", 0, 0, 0.4229], ["Li", "8b", 0, 0.1533, 0.1935], ["Li", "16c", 0.1881, 0.2353, 0.5584], ["N", "8b", 0, 0.2685, 0.3841], ["Se", "4a", 0, 0, 0.7349]], "relaxed_in": "r²SCAN", "starting_structure": "a calculated one from the Materials Project"}, "ground_state": {"method": "r²SCAN", "program": "dft", "energy_above_hull_meV_per_atom": 0, "magnetic_order": "none"}, "notes_on_the_results": {"notes": ["The field's k-mesh was a little too coarse. So HSE06's response is corrected by two thirds of the change that r²SCAN shows from that mesh to a converged one, since HSE06's electronic permittivity changed by about that share in our tests. Uncorrected, the mean electronic permittivity is 4.78."]}, "run_times": {"this_property": ["HSE06 single point (22 atoms, 16 k-points): 14 s on 16 vCPUs (Intel Xeon).", "HSE06 DFPT permittivity and Born charges with their ground state (22 atoms, 16 k-points): 3.6 min on 16 vCPUs (AMD EPYC).", "r²SCAN DFPT permittivity and Born charges with their ground state (22 atoms, 16 k-points): 61 s on 4 vCPUs (AMD EPYC).", "r²SCAN DFPT permittivity and Born charges with their ground state (22 atoms, 75 k-points, further k-points of its own for the field's response): 12 s on 16 vCPUs (AMD EPYC).", "Together these used 68 vCPU-minutes."]}}